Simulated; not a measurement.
{"formula": "Y3NiAl5", "space_group": "P-62m", "property": "orbital make-up of the electronic states", "method": {"name": "r²SCAN, with Löwdin's projections of the states", "program": "our DFT code", "known_error": "In our tests on 61 crystals, our DFT code and VASP agreed within 0.05 eV on a centre and 1 point on a share nine times in ten, but another choice of orbitals often changes a share by 10 to 60% of itself, and typically moves a centre by 0.1 eV, or by 0.3 for an early metal's d and 0.7 for a metal's p."}, "notes": ["Our DFT code projects the states on free atoms' orbitals, made orthogonal by Löwdin's method, and our own script averages over energy, so counts and shares are approximate.", "A shell's centre is the mean energy of the middle 80% of its filled states, over all its element's atoms, and its marks are the means around their 10% and 90% points. Its count includes its share of the bonds, so a formally empty shell has one too.", "Energies are from the Fermi level, and states are counted down to −12 eV, or −17 for Y 4d and Al 3p. A shell may have gaps between its marks, so its centre is a mean and needn't be a level. Weight in a distant band can pull a mark far out, and the centre too.", "Densities of states are of both spins, and are converged to about 5%, except beside narrow peaks and in dips. Those at the Fermi level are averaged over about 0.1 eV, so beside a steep edge they take in its tail.", "The rest of the states lies in shells that aren't named, such as most elements' outer s, or in no orbital, as between the atoms. Most metals' empty p shells aren't projected on, so their neighbours' counts and shares take in part of that weight.", "The d shell of Y is wide enough to take in part of the neighbours' states, so its weight in the filled states and at the Fermi level can be too high."], "values": {"filled_shells": {"Y 4d": {"electrons_per_atom": 2.2, "centre_eV": -1.98, "lower_mark_eV": -5.3, "upper_mark_eV": -0.5}, "Ni 3d": {"electrons_per_atom": 8.9, "centre_eV": -1.98, "lower_mark_eV": -2.8, "upper_mark_eV": -1.2}, "Al 3p": {"electrons_per_atom": 2.3, "centre_eV": -2.6, "lower_mark_eV": -6.1, "upper_mark_eV": -0.7}}, "states_at_the_fermi_level_per_eV_per_atom": 0.28, "mean_states_per_eV_per_atom_in_ranges_from_the_fermi_level": {"−1.5 to 0 eV": 0.68, "−0.3 to 0 eV": 0.27, "0 to 0.3 eV": 0.32, "0 to 1.5 eV": 0.43}, "shares_at_the_fermi_level_percent": {"Y 4d": 49, "Al 3p": 33, "Ni 3d": 9, "the rest": 9}, "states_at_the_fermi_level_per_eV_per_atom_of_its_element": {"Y 4d": 0.42, "Ni 3d": 0.22, "Al 3p": 0.17}}, "structure": {"cell": {"a": 6.96, "c": 4.297}, "sites": [["Y", "3f", 0.4025, 0, 0], ["Ni", "1a", 0, 0, 0], ["Al", "2d", "1/3", "2/3", 0.5], ["Al", "3g", 0.7712, 0, 0.5]], "relaxed_in": "r²SCAN", "starting_structure": "a calculated one from the Open Quantum Materials Database"}, "ground_state": {"method": "r²SCAN", "program": "our DFT code", "energy_above_hull_meV_per_atom": 4, "magnetic_order": "none"}, "notes_on_the_results": {"notes": ["Within 1.5 eV of the Fermi level the density of states, per eV and atom and averaged over about 0.1 eV, is highest (1.22) at −0.90 eV. It stays above half of that from −1.23 to −0.63 eV. Within 1.5 eV of the Fermi level it is lowest (0.26) at −0.20 eV."]}, "run_times": {"this_property": ["Our DFT code, r²SCAN single point with density of states (9 atoms, 288 k-points, 1,815-point k-mesh for the density of states): 13 s on 16 vCPUs (AMD EPYC)."]}}